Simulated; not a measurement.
{"formula": "BN", "space_group": "Fmm2", "property": "Bader charges", "method": {"name": "r²SCAN+rVV10, with Bader's analysis of the density", "program": "our DFT code", "known_error": "In our tests on over 100 crystals, our DFT code's and VASP's mean charges of an element differed by 0.01 e in the median, and by about 0.3 e at most, in perchlorates, where our DFT code's match a calculation with all the electrons."}, "notes": ["A Bader charge is not an oxidation state: in a salt it's usually smaller, and in an alloy it also counts how the atoms share the space.", "Our own script averages the atoms' charges, and gives any maximum of the density on a bond between two like atoms of a non-metal or metalloid to those atoms.", "The remaining notes are on the crystal's structure and ground state.", "The gap in r²SCAN+rVV10 is typically 20 to 30% too narrow, by our tests."], "values": {"mean_charges_e": {"B": 2.3, "N": -2.3}, "mean_basin_volumes_Å3": {"B": 1.9, "N": 15.9}}, "structure": {"cell": {"a": 2.502, "b": 6.586, "c": 4.327}, "sites": [["B", "4a", 0, 0, 0], ["N", "4a", 0, 0, 0.3335]], "relaxed_in": "r²SCAN+rVV10", "starting_structure": "a calculated one from the Materials Project"}, "ground_state": {"method": "r²SCAN+rVV10", "program": "our DFT code", "energy_above_hull_meV_per_atom": 0, "magnetic_order": "none"}, "run_times": {"this_property": ["Our DFT code, r²SCAN+rVV10 single point with Bader charges (2 atoms, 1,920 k-points): 6 s on 4 vCPUs (AMD EPYC)."]}}